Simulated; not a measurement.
{"formula": "Hf5Ru4Al", "space_group": "P4/mmm", "property": "Mössbauer parameters", "of": {"nucleus": "99Ru"}, "method": {"name": "r²SCAN", "program": "dft", "known_error": "In our tests its isomer shifts missed 11 measured ones by 0.06 mm/s on average, of a range of 1.9."}, "notes": ["The parameters are for atoms at rest. Velocities are for the γ ray of 89.4 keV. The coupling is eQVzz, for the excited level's tabulated quadrupole moment Q of +231 mb (Stone, IAEA, INDC(NDS)-0833, 2021). A site's number counts its element's sites in the structure's order.", "The isomer shift is against Ru metal, from the density at the nucleus by a straight line that is fitted to the measured shifts of 11 sites. Four of those are complex ions, which we calculated in salts of our own choice. We haven't compared this nucleus's calculated couplings with measured ones.", "Spin–orbit coupling is left out, which can move the gradients at and beside Hf. In our tests it moved some heavy elements' by next to nothing, and Bi's in Bi₂Se₃ by over half."], "structure": {"cell": {"a": 3.248, "c": 16.287}, "sites": [["Hf", "1a", 0, 0, 0], ["Hf", "2g", 0, 0, 0.1967], ["Hf", "2g", 0, 0, 0.3921], ["Ru", "2h", 0.5, 0.5, 0.0988], ["Ru", "2h", 0.5, 0.5, 0.2973], ["Al", "1d", 0.5, 0.5, 0.5]], "relaxed_in": "r²SCAN", "starting_structure": "a calculated one from the Alexandria database"}, "values": {"sites": {"Ru1": {"isomer_shift_mm_per_s": -0.11, "quadrupole_coupling_mm_per_s": -0.01, "Vzz_1e21_V_per_m2": -0.185, "asymmetry": 0, "Vzz_axis": "along c"}, "Ru2": {"isomer_shift_mm_per_s": -0.08, "quadrupole_coupling_mm_per_s": -0.05, "Vzz_1e21_V_per_m2": -0.68, "asymmetry": 0, "Vzz_axis": "along c"}}, "mean_isomer_shift_mm_per_s": -0.1}, "ground_state": {"method": "r²SCAN", "program": "dft", "energy_above_hull_meV_per_atom": 63, "magnetic_order": "none"}, "notes_on_the_results": {"notes": ["By Löwdin's projections, Ru1's d orbitals hold 7.42 electrons, and dxy + dx²−y² − (dxz + dyz)/2 − dz² is −0.01, with z along the axis of Vzz; Ru2's d orbitals hold 7.39 electrons, and dxy + dx²−y² − (dxz + dyz)/2 − dz² is −0.01, with z along the axis of Vzz. These counts move charge from anions to cations, so they compare only between sites with like neighbours, and to about 0.03 electron. A positive imbalance makes Vzz more positive, but uneven p orbitals, which aren't counted, often outweigh it."]}, "run_times": {"this_property": ["r²SCAN single point with electric field gradients, 2 runs (10 atoms): 9 s (1,176 k-points) and 19 s (2,352 k-points) on 16 vCPUs (AMD EPYC).", "r²SCAN single point (10 atoms, 484 k-points): 28 s on 4 vCPUs (AMD EPYC).", "Together these used 9.3 vCPU-minutes."]}}